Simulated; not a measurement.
{"formula": "K2LiScBr6", "space_group": "Fm-3m", "property": "electric field gradients and quadrupole couplings", "method": {"name": "r²SCAN+rVV10", "program": "dft", "known_error": "In our tests on 74 crystals, 83 quadrupole couplings of various elements lay typically 10% from the measured ones, and within 25% four times in five, though small ones can be far off."}, "notes": ["The gradients are for atoms at rest. Vzz is the tensor's principal value of largest size. A coupling is the size of eQVzz/h, for the isotope's tabulated quadrupole moment Q (Stone, IAEA, INDC(NDS)-0833, 2021).", "The remaining notes are on the crystal's structure and ground state.", "The gap of a halide in r²SCAN+rVV10 is typically 25 to 35% too narrow, by our tests."], "values": {"sites": {"K": {"Vzz_1e21_V_per_m2": 0.0}, "Li": {"Vzz_1e21_V_per_m2": 0.0}, "Sc": {"Vzz_1e21_V_per_m2": 0.0}, "Br": {"Vzz_1e21_V_per_m2": 12.4, "asymmetry": 0.0, "Vzz_axis": "along ⟨100⟩ (along its bonds to Li and Sc)", "isotope": "79Br", "quadrupole_coupling_size_MHz": 92.9, "highest_NQR_line_MHz": 46.4}}}, "structure": {"cell": {"a": 10.553}, "sites": [["K", "8c", 0.25, 0.25, 0.25], ["Li", "4a", 0, 0, 0], ["Sc", "4b", 0.5, 0.5, 0.5], ["Br", "24e", 0.2514, 0, 0]], "relaxed_in": "r²SCAN+rVV10", "starting_structure": "a calculated one from the Alexandria database"}, "ground_state": {"method": "r²SCAN+rVV10", "program": "dft", "energy_above_hull_meV_per_atom": 28, "magnetic_order": "none"}, "notes_on_the_results": {"notes": ["Among the atoms of Br, Vzz lies along 3 different directions.", "By Löwdin's projections, Br's p orbital along the axis of Vzz holds 1.78 electrons, and the two across it 1.91 each on average. These counts move charge from anions to cations, so they compare only between sites with like neighbours, and to about 0.03 electron. In our tests an imbalance of under 0.2 electron followed the gradient poorly.", "The remaining notes are on the crystal's structure and ground state.", "The crystal lies 28 meV per atom above another structure of this formula, one from OQMD in space group P2_1/c."]}, "run_times": {"this_property": ["r²SCAN+rVV10 single point with electric field gradients (10 atoms, 5×5×5 k-mesh): 15 s on 4 vCPUs (Intel Xeon).", "r²SCAN+rVV10 single point (10 atoms, 5×5×5 k-mesh): 15 s on 4 vCPUs (Intel Xeon).", "Together these used 2.0 vCPU-minutes."]}}